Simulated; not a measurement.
{"formula": "MoO3", "space_group": "R3c", "property": "surface energy and band edges", "of": {"face": "(1 1 -2 0)", "termination": "2 O, with O at 0.75 Å beneath it as cut"}, "method": {"name": "r²SCAN on a slab, with HSE06 for the band edges that are marked so", "program": "dft", "known_error": "In our tests on ten faces, ionisation energies were on average 0.4 eV off in HSE06 and 0.8 in r²SCAN, and up to 1.1 and 1.7 too low (MgO), and seven faces' affinities 0.3 and 0.4 eV off on average, and up to 0.9 and 1.2; the surface energy is untested."}, "notes": ["The band edges are the crystal's own, and leave out the face's states in the gap.", "The cut breaks 9.8 Mo–O (1.75 to 2.14 Å) bonds per nm², for the two new faces together.", "The slab is bare and stoichiometric. A learned potential (PET-OMat) chose its cut and starting positions, from which r²SCAN relaxed it, with its middle held. A reconstruction may have been missed.", "The remaining notes are on the crystal's structure and ground state.", "The gap in r²SCAN is typically 20 to 30% too narrow, by our tests."], "caution": "Some of these results are doubtful; see the notes after them.", "values": {"surface_energy_J_per_m2": 0.61, "ionisation_energy_eV": 8.97, "electron_affinity_eV": 6.21, "ionisation_energy_hse06_eV": 9.7, "electron_affinity_hse06_eV": 6.01, "gap_at_face_eV": 2.26, "filled_surface_states_above_valence_top_eV": 0.5, "tensile_surface_stress_averaged_over_directions_N_per_m": 0.3, "outer_atoms_move_out_from_slab_middle_A": {"O": {"least": -0.03, "greatest": 0.49}}}, "measured": ["Measured on MoO3 (Pnma): electron affinity 6.4 eV.", "Measured on MoO3 (Pnma): ionisation energy 9.5 eV."], "structure": {"cell": {"a": 5.266, "c": 13.459}, "sites": [["Mo", "6a", 0, 0, 0], ["O", "18b", 0.0002, 0.4286, 0.2747]], "relaxed_in": "r²SCAN", "starting_structure": "a calculated one from the Alexandria database", "slab": {"atoms": 48, "thickness_A": 15.8, "surface_cell": {"a": 5.42, "b": 7.56, "gamma": 87.7}}}, "ground_state": {"method": "r²SCAN", "program": "dft", "energy_above_hull_meV_per_atom": 14, "magnetic_order": "none"}, "notes_on_the_results": {"notes": ["Relaxing moves O atoms by up to 2.3 Å, so the values are of a face that has rearranged, and may no longer end as it was cut.", "Another cut of this face gives 0.61 J/m².", "The remaining notes are on the crystal's structure and ground state.", "The crystal's relaxation began in space group Cc with 8 atoms in the primitive cell, and ended within 0.03 Å of the higher symmetry of space group R3c.", "The crystal lies 14 meV per atom above another structure of this formula, one from the Materials Project in space group P2_1/c."]}, "run_times": {"this_property": ["The learned potential PET-OMat, first guess at the structure, which DFT may not use (8 atoms): 9 s on 4 vCPUs (Intel Xeon).", "The learned potential PET-OMat, screening and relaxations of candidate slabs, 5 runs (at most 128 atoms): from 1.8 min (1 face) to 10 min (12 faces) on 16 vCPUs, summing to 22 min.", "r²SCAN single point, 19 runs: from 20 s (48 atoms, 12 k-points, cell with vacuum) to 4.9 min (80 atoms, 60 k-points, cell with vacuum) on 16 vCPUs (AMD EPYC), summing to 31 min.", "r²SCAN single point, 10 runs: from 11 s (8 atoms, 132 k-points) to 43 s (32 atoms, 12 k-points, cell with vacuum) on 4 vCPUs (AMD EPYC), summing to 3.8 min.", "r²SCAN relaxation in a fixed cell, 4 runs (9 k-points, cell with vacuum): from 18 s (32 atoms, 8 steps) to 47 s (48 atoms, 8 steps) on 16 vCPUs, summing to 2.1 min.", "r²SCAN single point with band energies, 2 runs (48 atoms, 12 k-points, bands at 29 k-points, cell with vacuum): 48 to 56 s each on 16 vCPUs (AMD EPYC).", "r²SCAN single point with band energies, 2 runs (8 atoms, bands at 1 k-point): 6 s (4×4×4 k-mesh) and 7 s (100 k-points) on 4 vCPUs (AMD EPYC).", "HSE06 single point with band energies (8 atoms, 100 k-points, bands at 8 k-points): 22 s on 16 vCPUs (AMD EPYC).", "HSE06 single point, 2 runs (32 atoms, 6 k-points, cell with vacuum): 37 to 39 s each on 16 vCPUs (AMD EPYC).", "Together these used 16 vCPU-hours.", "These runs were for 8 cuts of its faces together."]}}